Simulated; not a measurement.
{"formula": "AgAuP3", "space_group": "C2/m", "property": "spin–orbit splittings at the band edges", "method": {"name": "r²SCAN with spin–orbit coupling", "program": "dft", "known_error": "In our tests on 11 semiconductors with no atom heavier than tellurium, r²SCAN's split-off energies were typically 5% under the measured ones (in Carrier and Wei, arXiv:cond-mat/0403409), while its gaps are usually too narrow, and its spin splittings have had only one test against measurement (Sakano et al., arXiv:1205.3005)."}, "notes": ["The bands, and so the gap, were made self-consistent with spin–orbit coupling, with no atom moved.", "The crystal has an inversion, which with time reversal keeps every level twofold, so no band's spins are split.", "Coordinates of k are in the reciprocal axes of the conventional cell."], "caution": "The crystal's structure or ground state is in some doubt; see the notes after the results.", "values": {"r²SCAN_gap_without_the_coupling_eV": 0.22, "r²SCAN_gap_with_the_coupling_eV": 0.19, "valence_top_at": "Γ", "conduction_bottom_at": "near k = (0, 0.08, 0.5)", "valence_spin_splitting_meV": 0, "valence_spin_splitting_coefficient_α_eV_Å": 0, "conduction_spin_splitting_meV": 0, "conduction_spin_splitting_coefficient_α_eV_Å": 0}, "structure": {"cell": {"a": 5.829, "b": 14.81, "c": 4.727, "beta": 106.85}, "sites": [["Ag", "4e", 0.25, 0.25, 0], ["Au", "4h", 0, 0.1096, 0.5], ["P", "4i", 0.3171, 0, 0.0335], ["P", "8j", 0.1671, 0.3802, 0.681]], "relaxed_in": "r²SCAN", "starting_structure": "a calculated one, made by putting other elements into a structure from the Materials Project or the Crystallography Open Database and relaxing it with the learned potential PET-OMat"}, "ground_state": {"method": "r²SCAN", "program": "dft", "energy_above_hull_meV_per_atom": 7, "magnetic_order": "none"}, "notes_on_the_results": {"notes": ["Without the coupling, neither edge is a threefold level that lies clear of the other bands, so no split-off energy is given.", "The remaining notes are on the crystal's structure and ground state.", "The crystal lies 7 meV per atom above another structure of this formula, one from our own calculations in space group C2/m too but with its atoms arranged differently.", "In r²SCAN, a gap as narrow as this crystal's is often half the real one, or less."]}, "run_times": {"this_property": ["r²SCAN+SOC single point with band energies (10 atoms, 80 k-points, with a search for the band edges over many further k-points): 28 s on 16 vCPUs (AMD EPYC)."]}}